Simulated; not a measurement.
{"series": "A free film of a compound in the phase polar orthorhombic (Pca2₁) with (001) faces, 6 layers of cations thick, at its crystal's own lattice, with 1 × (O added as a peroxide) on each face of the cell", "what_changes": "the compound", "about": "These values are gathered from the members' own records, and the series may have further members that aren't given here. A pair of members is compared in the methods that have both. The methods disagree on it if two put it in opposite orders, each by more than any stated margin, and it's otherwise too close to tell if one is within that margin. Signs are counted likewise. A percentage is null where the mean size is within the margin. Agreement between methods doesn't show that they're right.", "quantities": [{"quantity": "the film's energy over the compound's usual crystal, against free O2 at 0 K, in meV per cation", "methods_and_checks": ["Single points, in VASP unless another code is named, on r²SCAN+rVV10 structures that the learned potential PET-MAD searched, at 0 K with static nuclei. One-shot HSE06 is HSE06's energy and levels on r²SCAN+rVV10's orbitals, without self-consistency. It hasn't been checked against measurements. A search with twice the effort, from another seed, found a lower form, by over 0.02 J/m², in 3 of 34 films with an ending or moved ions that keep their phase. The largest gain was 0.09 J/m², or 8% of their mean surface energy. The records give the forms so found, but a film with no such start may have missed as much."], "members": [{"member": "ZrO2", "note": "It has left its phase, as it was cut, and its middle fits the monoclinic (P2₁/c) crystal.", "r²SCAN+rVV10": 513.9, "r²SCAN": 466.2, "PBEsol": 427.5, "LDA": 454.7, "one-shot HSE06": 464.0, "HSE06": 461.8}, {"member": "Hf0.5Zr0.5O2", "note": "It has left its phase, as it was cut, and its middle fits the monoclinic (P2₁/c) crystal.", "r²SCAN+rVV10": 533.0, "r²SCAN": 484.1, "PBEsol": 443.9, "LDA": 469.4, "one-shot HSE06": 479.4, "HSE06": 477.6}], "agreement": {"margin": 3.0, "all methods": {"on_each_member's_sign": {"agree": 2, "disagree": 0}, "on_each_pair's_order": {"agree": 1, "disagree": 0}}, "r²SCAN against r²SCAN+rVV10": {"on_each_member's_sign": {"agree": 2, "disagree": 0}, "on_each_pair's_order": {"agree": 1, "disagree": 0}, "mean_difference": -48.3, "mean_absolute_difference_as_percent_of_the_mean_size": 9.2, "mean_absolute_difference_in_changes_between_members_as_percent_of_their_mean_size": 6.3}, "PBEsol against r²SCAN+rVV10": {"on_each_member's_sign": {"agree": 2, "disagree": 0}, "on_each_pair's_order": {"agree": 1, "disagree": 0}, "mean_difference": -87.8, "mean_absolute_difference_as_percent_of_the_mean_size": 16.8, "mean_absolute_difference_in_changes_between_members_as_percent_of_their_mean_size": 14.1}, "LDA against r²SCAN+rVV10": {"on_each_member's_sign": {"agree": 2, "disagree": 0}, "on_each_pair's_order": {"agree": 1, "disagree": 0}, "mean_difference": -61.4, "mean_absolute_difference_as_percent_of_the_mean_size": 11.7, "mean_absolute_difference_in_changes_between_members_as_percent_of_their_mean_size": 23.0}, "one-shot HSE06 against r²SCAN+rVV10": {"on_each_member's_sign": {"agree": 2, "disagree": 0}, "on_each_pair's_order": {"agree": 1, "disagree": 0}, "mean_difference": -51.8, "mean_absolute_difference_as_percent_of_the_mean_size": 9.9, "mean_absolute_difference_in_changes_between_members_as_percent_of_their_mean_size": 19.4}, "HSE06 against r²SCAN+rVV10": {"on_each_member's_sign": {"agree": 2, "disagree": 0}, "on_each_pair's_order": {"agree": 1, "disagree": 0}, "mean_difference": -53.7, "mean_absolute_difference_as_percent_of_the_mean_size": 10.3, "mean_absolute_difference_in_changes_between_members_as_percent_of_their_mean_size": 17.3}}}, {"quantity": "the film's gap, in eV", "methods_and_checks": ["Single points, in VASP unless another code is named, on r²SCAN+rVV10 structures that the learned potential PET-MAD searched, at 0 K with static nuclei. One-shot HSE06 is HSE06's energy and levels on r²SCAN+rVV10's orbitals, without self-consistency. The crystals' ionisation energies in HSE06, one-shot or self-consistent, against 9 from photoemission on oxides and GaN: 7% off on average (our mark is 10%), and 3 are too large in size; the changes between them are 71% off (mark 50%), and 24 of 27 go the right way. This missed our marks. A search with twice the effort, from another seed, found a lower form, by over 0.02 J/m², in 3 of 34 films with an ending or moved ions that keep their phase. The largest gain was 0.09 J/m², or 8% of their mean surface energy. The records give the forms so found, but a film with no such start may have missed as much. One-shot gaps are wider than self-consistent ones by 10% in TiO2, 32% in CeO2, and within 5% of them in our other compounds that had both."], "members": [{"member": "ZrO2", "note": "It has left its phase, as it was cut, and its middle fits the monoclinic (P2₁/c) crystal.", "r²SCAN+rVV10": 3.77, "one-shot HSE06": 5.12, "HSE06": 5.01}, {"member": "Hf0.5Zr0.5O2", "note": "It has left its phase, as it was cut, and its middle fits the monoclinic (P2₁/c) crystal.", "r²SCAN+rVV10": 3.88, "one-shot HSE06": 5.24, "HSE06": 5.13}], "agreement": {"margin": 0.05, "all methods": {"on_each_member's_sign": {"agree": 2, "disagree": 0}, "on_each_pair's_order": {"agree": 1, "disagree": 0}}, "one-shot HSE06 against r²SCAN+rVV10": {"on_each_member's_sign": {"agree": 2, "disagree": 0}, "on_each_pair's_order": {"agree": 1, "disagree": 0}, "mean_difference": 1.36, "mean_absolute_difference_as_percent_of_the_mean_size": 35.4, "mean_absolute_difference_in_changes_between_members_as_percent_of_their_mean_size": 9.1}, "HSE06 against r²SCAN+rVV10": {"on_each_member's_sign": {"agree": 2, "disagree": 0}, "on_each_pair's_order": {"agree": 1, "disagree": 0}, "mean_difference": 1.24, "mean_absolute_difference_as_percent_of_the_mean_size": 32.5, "mean_absolute_difference_in_changes_between_members_as_percent_of_their_mean_size": 9.1}}}, {"quantity": "the vacuum's level beside the polarisation's negative face, over that beside its positive one, in eV", "methods_and_checks": ["Single points, in VASP unless another code is named, on r²SCAN+rVV10 structures that the learned potential PET-MAD searched, at 0 K with static nuclei. One-shot HSE06 is HSE06's energy and levels on r²SCAN+rVV10's orbitals, without self-consistency. It hasn't been checked against measurements. A search with twice the effort, from another seed, found a lower form, by over 0.02 J/m², in 3 of 34 films with an ending or moved ions that keep their phase. The largest gain was 0.09 J/m², or 8% of their mean surface energy. The records give the forms so found, but a film with no such start may have missed as much."], "members": [{"member": "ZrO2", "note": "It has left its phase, as it was cut, and its middle fits the monoclinic (P2₁/c) crystal.", "r²SCAN+rVV10": 0.0, "r²SCAN": 0.0, "PBEsol": 0.0, "LDA": 0.0}, {"member": "Hf0.5Zr0.5O2", "note": "It has left its phase, as it was cut, and its middle fits the monoclinic (P2₁/c) crystal.", "r²SCAN+rVV10": 0.0, "r²SCAN": 0.0, "PBEsol": 0.0, "LDA": 0.0}], "agreement": {"margin": 0.05, "all methods": {"on_each_member's_sign": {"agree": 0, "disagree": 0, "too_close_to_tell": 2}, "on_each_pair's_order": {"agree": 0, "disagree": 0, "too_close_to_tell": 1}}, "r²SCAN against r²SCAN+rVV10": {"on_each_member's_sign": {"agree": 0, "disagree": 0, "too_close_to_tell": 2}, "on_each_pair's_order": {"agree": 0, "disagree": 0, "too_close_to_tell": 1}, "mean_difference": 0.0, "mean_absolute_difference_as_percent_of_the_mean_size": null, "mean_absolute_difference_in_changes_between_members_as_percent_of_their_mean_size": null}, "PBEsol against r²SCAN+rVV10": {"on_each_member's_sign": {"agree": 0, "disagree": 0, "too_close_to_tell": 2}, "on_each_pair's_order": {"agree": 0, "disagree": 0, "too_close_to_tell": 1}, "mean_difference": 0.0, "mean_absolute_difference_as_percent_of_the_mean_size": null, "mean_absolute_difference_in_changes_between_members_as_percent_of_their_mean_size": null}, "LDA against r²SCAN+rVV10": {"on_each_member's_sign": {"agree": 0, "disagree": 0, "too_close_to_tell": 2}, "on_each_pair's_order": {"agree": 0, "disagree": 0, "too_close_to_tell": 1}, "mean_difference": 0.0, "mean_absolute_difference_as_percent_of_the_mean_size": null, "mean_absolute_difference_in_changes_between_members_as_percent_of_their_mean_size": null}}}]}